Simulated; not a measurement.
{"formula": "SrMg2Ti2O7", "space_group": "Imm2", "property": "dielectric response", "method": {"name": "r²SCAN perturbation theory, at 0 K", "program": "dft"}, "notes": ["The indices and the reflectance, at normal incidence, hold well below the gap and above the vibrations, and the polarisability is by Clausius and Mossotti's relation. A single permittivity is a mean over directions, and the single index and the reflectance follow from the mean electronic permittivity. The principal indices are listed lowest first, and the birefringence is their spread.", "Tensors have x along a and y in the plane of a and b, and a Born tensor is that of the atom at its site's listed position, with a row for each direction of the field. An element's sites are numbered in the structure's order.", "The listed frequencies are harmonic, at Γ and transverse, with each degenerate set given once, and a negative one is imaginary. Stability away from Γ wasn't calculated.", "The remaining notes are on the crystal's structure and ground state.", "The gap in r²SCAN is typically 20 to 30% too narrow, by our tests."], "caution": "Some of these results are doubtful; see the notes after them.", "structure": {"cell": {"a": 3.959, "b": 16.518, "c": 4.071}, "sites": [["Sr", "2a", 0, 0, 0], ["Mg", "4d", 0, 0.2502, 0.4616], ["Ti", "4d", 0, 0.3859, 1.0019], ["O", "2b", 0, 0.5, 0.9427], ["O", "4d", 0, 0.1177, 0.459], ["O", "4d", 0, 0.2671, 0.9584], ["O", "4d", 0, 0.3834, 0.4473]], "relaxed_in": "r²SCAN", "starting_structure": "a calculated one from the Alexandria database"}, "values": {"static_permittivity": null, "electronic_permittivity": 4.57, "ionic_permittivity": null, "refractive_index": 2.14, "principal_refractive_indices": [2.087, 2.096, 2.228], "birefringence": 0.141, "reflectance_below_the_gap": 0.132, "electronic_polarisability_Å3_per_formula_unit": 17.3, "static_permittivity_tensor": null, "electronic_permittivity_tensor": [[4.96, 0, 0], [0, 4.35, 0], [0, 0, 4.39]], "born_charges_e": [{"site": "Sr", "mean": 2.39, "tensor": [[2.45, 0, 0], [0, 2.17, 0], [0, 0, 2.56]]}, {"site": "Mg", "mean": 2.08, "tensor": [[1.89, 0, 0], [0, 2.4, -0.02], [0, -0.23, 1.94]]}, {"site": "Ti", "mean": 5.79, "tensor": [[6.69, 0, 0], [0, 5.4, -0.32], [0, -0.05, 5.29]]}, {"site": "O1", "mean": -2.76, "tensor": [[-1.86, 0, 0], [0, -4.74, 0], [0, 0, -1.68]]}, {"site": "O2", "mean": -2.87, "tensor": [[-5.33, 0, 0], [0, -1.78, -0.03], [0, -0.01, -1.51]]}, {"site": "O3", "mean": -2.3, "tensor": [[-1.97, 0, 0], [0, -3.11, -0.14], [0, -0.22, -1.83]]}, {"site": "O4", "mean": -2.51, "tensor": [[-1.57, 0, 0], [0, -1.64, 0.12], [0, 0.04, -4.33]]}], "infrared_active_frequencies_cm-1": [-133, 120, 135, 136, 170, 192, 240, 247, 254, 276, 286, 299, 304, 314, 322, 348, 387, 414, 466, 472, 491, 521, 553, 587, 588, 593, 630, 781], "permittivity_that_each_adds": null, "other_optical_frequencies_cm-1": [-84, 211, 371, 477, 631], "highest_polar_longitudinal_frequency_cm-1": 854}, "ground_state": {"method": "r²SCAN", "program": "dft", "energy_above_hull_meV_per_atom": 39, "magnetic_order": "none"}, "notes_on_the_results": {"notes": ["The static permittivity is too unsure to count as a result. A vibration at Γ is imaginary, at 133i cm⁻¹, so in r²SCAN the crystal would distort, unless zero-point motion or heat holds it. The ions' response holds only at a minimum. Moving the atoms along the vibration at 133i cm⁻¹ would lower the space group to Cm. From the electrons and the real vibrations alone, the static permittivity would be 11.8 along a, 23.0 along b and 19.3 along c, with a mean of 18.0. That leaves out a polar vibration that came out imaginary or at zero, so a real crystal's value may be far higher for a field along that vibration's dipole.", "The lowest optical vibration's kinetic energy is 51% Ti and 41% O, and the highest one's 94% O.", "By site, the lowest vibration's kinetic energy is 51% Ti and 20% O2."], "on_the_method": {"known_error": "In our tests against measurements, in r²SCAN, electronic permittivities under 5, in transition metals' compounds, were typically 10% off (4 crystals)."}}, "run_times": {"this_property": ["r²SCAN DFPT Γ-point phonons, permittivity and Born charges with their ground state (12 atoms, 64 k-points, further k-points of its own for the field's response): 37 s on 16 vCPUs (AMD EPYC)."]}}